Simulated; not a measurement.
{"formula": "CdZn4Te4S", "space_group": "Imm2", "property": "point defect", "of": {"defect": "interstitial H"}, "method": {"name": "HSE06 supercell at one k-point, with the atoms held where r²SCAN+rVV10 left them after a search in PBEsol, and corrected for its size", "program": "VASP 6.6.1, with our DFT code for the band gap and the permittivities, and pydefect 0.10.1 for the correction", "known_error": "Hydrogen's levels were 0.09 eV from measured ones on average in eight semiconductors."}, "notes": ["Charges from +1 to −1 were calculated, in a supercell of 50 atoms whose images lie 10.5 Å apart. There, at one mean-value k-point, away from Γ, VASP relaxed eleven defect structures with PBEsol, and then, with r²SCAN+rVV10, the best at each charge that the defect held. A relaxation stops, often at its first step in the second functional, once it is predicted to gain under 4 meV more in the first or 8 meV in the second, and that gain is counted. One that runs out of steps may have up to 50 meV left. The size correction (after Kumagai and Oba) uses a static permittivity of 10.2 to 10.3 by axis.", "Only its likeliest places were calculated, so a lower one may have been missed. Only the nearest neighbours are listed, so longer bonds may be left out.", "The remaining notes are on the crystal's structure and ground state.", "The gap in r²SCAN+rVV10 is typically 20 to 30% too narrow, by our tests.", "With spin–orbit coupling a gap in r²SCAN+rVV10 is usually too narrow, so it needn't be nearer the real one than the gap without."], "values": {"host_band_gap_eV": 2.01, "stable_charges": [1, -1], "transition_levels": [{"charges": "+1/-1", "above_valence_band_eV": 1.22, "below_conduction_band_eV": 0.79}]}, "structure": {"cell": {"a": 4.276, "b": 21.19, "c": 6.039}, "sites": [["Cd", "2a", 0, 0, 0], ["Zn", "4d", 0, 0.2031, 0.0543], ["Zn", "4d", 0, 0.4078, 0.0528], ["Te", "4d", 0, 0.1009, 0.3018], ["Te", "4d", 0, 0.3045, 0.3023], ["S", "2b", 0, 0.5, 0.2638]], "relaxed_in": "r²SCAN+rVV10", "starting_structure": "a calculated one, made by putting other elements into a structure from the Materials Project or the Crystallography Open Database and relaxing it with the learned potential PET-OMat"}, "ground_state": {"method": "r²SCAN+rVV10", "program": "our DFT code", "energy_above_hull_meV_per_atom": 28, "magnetic_order": "none"}, "notes_on_the_results": {"notes": ["VASP then ran HSE06 on four of the defect's structures and on the perfect cell, with the atoms held. Those are the states that were stable in r²SCAN or might become so, and the hybrid hasn't tested any other charge. The valence-band top is the perfect cell's highest level, moved by r²SCAN's step from its k-point to the true top, and the gap of 2.0 eV is HSE06's by our DFT code. These values leave out spin–orbit coupling, which narrows the ground state's gap by 0.20 eV.", "As the Fermi level rises through the gap, the defect's charge goes from +1 to −1. (+1/−1) lies 1.22 eV above the valence-band top and 0.79 eV below the conduction-band bottom. It takes more than one electron at once (negative U), and there the charge 0 lies 0.65 eV higher.", "Counting from the valence-band top, the study from r²SCAN+rVV10's energies, in the same gap, has (+1/−1) at 1.06 eV.", "At a charge of +1, it has 1 S at 1.37 Å, and one Cd atom has moved 0.9 Å away from it. At a charge of −1, it has 1 Zn at 1.67 Å and 1 Cd at 1.95 Å, and one Zn atom has moved 0.8 Å towards it."]}, "run_times": {"this_property": ["Our DFT code, r²SCAN single point (10 atoms, 36 k-points): 5 s on 4 vCPUs (AMD EPYC 9R45).", "Our DFT code, r²SCAN single point (10 atoms, 200 k-points): 8 s on 16 vCPUs (Intel Xeon).", "Our DFT code, r²SCAN single point with band energies, 3 runs (10 atoms): from 15 s (36 k-points, bands at 4 k-points) to 32 s (36 k-points, bands at 60 k-points) on 4 vCPUs (Intel Xeon), summing to 68 s.", "Our DFT code, HSE06 single point with band energies (10 atoms, 48 k-points, bands at 1 k-point): 57 s on 16 vCPUs (AMD EPYC).", "Our DFT code, r²SCAN DFPT Γ-point phonons, permittivity and Born charges with their ground state (10 atoms, 64 k-points, 432-point k-mesh for the density and further k-points of its own for the field's response): 7 s on one H100 GPU.", "pydefect, finite-size charge corrections, 19 runs: 2 to 3 s each on 4 vCPUs, summing to 49 s.", "Its runs, timed or not, include those on the perfect crystal, and the semilocal search for the defect's structures."]}}